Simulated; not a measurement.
{"formula": "BaLa4Cu4FeO13", "space_group": "P4/m", "property": "a calculation that gave no result", "of": {"calculation": "the vibrations' shifts with pressure"}, "method": {"name": "the vibrations' shifts with pressure, for the crystal as relaxed in r²SCAN+U (U = 2.5 eV on Fe)", "program": "dft"}, "notes": ["The remaining notes are on the crystal's structure and ground state.", "r²SCAN+U can choose the wrong magnetic order, or give one to a crystal that really has none."], "caution": "The crystal's structure or ground state is in some doubt; see the notes after the results.", "structure": {"cell": {"a": 8.601, "c": 3.917}, "sites": [["Ba", "1a", 0, 0, 0], ["La", "4j", 0.2114, 0.3741, 0], ["Cu", "4k", 0.0883, 0.6686, 0.5], ["Fe", "1d", 0.5, 0.5, 0.5], ["O", "1c", 0.5, 0.5, 0], ["O", "4j", 0.0877, 0.6587, 0], ["O", "4k", 0.1056, 0.2342, 0.5], ["O", "4k", 0.2763, 0.5568, 0.5]], "relaxed_in": "r²SCAN+U (U = 2.5 eV on Fe)", "starting_structure": "a calculated one from the Open Quantum Materials Database"}, "ground_state": {"method": "r²SCAN+U", "program": "dft", "energy_above_hull_meV_per_atom": 0, "magnetic_order": "antiferromagnetic"}, "notes_on_the_results": {"notes": ["It was stopped before it finished.", "The remaining notes are on the crystal's structure and ground state.", "The ground state's Fermi level lies about 0.3 eV below a gap of about 0.5 eV, with 2 holes between them for every 46 atoms.", "The crystal comes out as a metal with its U, which suits insulators: a U favours moments, and an order of charges or orbitals that would open a gap can be missed."]}, "run_times": {"this_calculation": ["r²SCAN+U relaxation in a fixed cell, 5 runs (46 atoms, 160 k-points, spin-polarised): from 1.8 min (2 steps) to 3.0 min (5 steps) on 16 vCPUs (AMD EPYC), summing to 13 min.", "r²SCAN+U finite-difference Γ-point phonons with their ground state, unfinished (46 atoms, 160 k-points, spin-polarised): 17 h on 16 vCPUs (AMD EPYC).", "Together these used 270 vCPU-hours."]}}